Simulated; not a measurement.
{"formula": "HfFeSi", "space_group": "P-62m", "property": "relaxed structure and formation energy", "method": {"name": "r²SCAN", "program": "dft", "known_error": "On magnetic metals in our tests, it missed measured formation enthalpies by 0.08 eV per atom and volumes by 2% on average. Its competing phases and elements may have used any of our builds. Put on one zero, their energies agreed within 0.13 meV per atom in nine of ten, but about one magnetic run in fifty ended in another state."}, "notes": ["A learned potential took the relaxation's first steps, and DFT finished it. No distortion of lower symmetry was looked for, except any that an order of spins or orbitals brings, so the crystal may be unstable against one.", "The values with spin–orbit coupling rest on a further run, with no atom moved and the spins started along c. All the others leave it out.", "The hull is built from a list of measured and predicted phases of these elements, in the same method. Most of those were relaxed by a learned potential and then loosely by DFT, which in a few left the potential's cell as it was.", "In our tests the cohesive energies of 22 transition metals missed by 0.4 eV per atom on average, and a compound carries its elements' errors in proportion.", "The states at the Fermi level are averaged over about 0.1 eV.", "A label such as Si1 counts that element's sites, in the structure's order.", "The formation energy is relative to hcp Hf, ferromagnetic bcc Fe and diamond Si.", "r²SCAN puts the magnetic metals Cr, Fe and Co too low in energy beside many of their compounds, so one that has been made can seem unstable, most of all where that element is among its competing phases. In our tests, the formation energies of CoSb, Co₂P, Zr₂Co, HfCo₂, FeGe, FeSi and Cr₃Si lay about 0.1 to 0.2 eV per atom above measured ones, but those of Pt's alloys with Cr or Fe (CrPt₃, FePt, FePt₃ and Fe₃Pt) lay about as far below.", "r²SCAN can give a metal moments that are too large, or that the real one lacks, and can choose the wrong order."], "caution": "Some of these results are doubtful; see the notes after them.", "structure": {"cell": {"a": 6.575, "c": 3.556}, "sites": [["Hf", "3f", 0.41, 0, 0], ["Fe", "3g", 0.7528, 0, 0.5], ["Si", "1a", 0, 0, 0], ["Si", "2d", "1/3", "2/3", 0.5]], "relaxed_in": "r²SCAN", "before_relaxation": {"source": "a calculated one from the Alexandria database", "space_group": "P-62m", "cell": {"a": 6.429, "c": 3.647}, "sites": [["Hf", "3f", 0.4171, 0, 0], ["Fe", "3g", 0.7607, 0, 0.5], ["Si", "1a", 0, 0, 0], ["Si", "2d", "1/3", "2/3", 0.5]]}}, "values": {"formation_energy_eV_per_atom": -0.669, "energy_above_hull_meV_per_atom": 16, "cohesive_energy_eV_per_atom": 5.9, "band_gap_eV": 0.0, "states_at_fermi_level_per_eV_per_atom": 0.36, "unenhanced_sommerfeld_coefficient_mJ_per_K2_per_mol_of_atoms": 0.86, "density_g_per_cm3": 9.82, "volume_Å3_per_atom": 14.79, "magnetic_order": "antiferromagnetic", "kind_of_order_is_decided_in_this_method": true, "net_moment_μB_per_formula_unit": 0.0, "formation_energy_with_spin_orbit_eV_per_atom": -0.671, "band_gap_with_spin_orbit_eV": 0.0, "states_at_fermi_level_with_spin_orbit_per_eV_per_atom": 0.37, "dimensions_of_bonding": 3, "is_polar": false, "nearest_neighbours_Å": {"Fe–Si": 2.41, "Hf–Si": 2.67}, "neighbours": {"Hf": "5 Si (4 at 2.67 and 1 at 2.70 Å), 6 Fe (2 at 2.87 and 4 at 2.95 Å) and 4 Hf at 3.44 Å", "Fe": "4 Si (2 at 2.41 and 2 at 2.52 Å), 2 Fe at 2.82 Å and 6 Hf (2 at 2.87 and 4 at 2.95 Å)", "Si1": "6 Fe at 2.41 Å and 3 Hf at 2.70 Å", "Si2": "3 Fe at 2.52 Å and 6 Hf at 2.67 Å"}, "shortest_distances_of_other_pairs_Å": {"Si–Si": 3.56}, "lowest_mixture_of_other_formulas": [{"formula": "Hf2FeSi2", "space_group": "C2/m", "share_of_atoms": 0.75, "formation_energy_eV_per_atom": -0.746, "structure_is_from": "Alexandria"}, {"formula": "Fe8Si", "space_group": "C2/m", "share_of_atoms": 0.15, "formation_energy_eV_per_atom": -0.115, "structure_is_from": "our own calculations"}, {"formula": "Hf2Fe3Si", "space_group": "P6_3/mmc", "share_of_atoms": 0.1, "formation_energy_eV_per_atom": -0.483, "structure_is_from": "the Materials Project"}], "energy_above_that_mixture_meV_per_atom": -44}, "notes_on_the_results": {"notes": ["The crystal lies 16 meV per atom above another structure of this formula, one from our own calculations in space group Pnma. That structure has a formation energy of −0.685 eV per atom and 14.9 Å³ per atom, and is listed with 12 atoms in its primitive cell. On its own mesh of k-points, that structure's gap is zero in r²SCAN.", "Another structure of this formula, one from the Materials Project in space group Pnma, lies 28 meV per atom above the crystal.", "The relaxed crystal is itself among the listed phases, one built by analogy with a form of HfFeGe.", "In its magnetic order, a distortion shifts atoms by up to 0.01 Å, which is averaged out in the structure that is given."]}, "run_times": {"relaxation_and_ground_state": ["The learned potential PET-OMat, first guess at the structure, which DFT may not use (9 atoms): 8 s on 4 vCPUs (Intel Xeon).", "r²SCAN single point, 4 runs (9 atoms, spin-polarised): from 34 s (112 k-points) to 2.8 min (896 k-points) on 4 vCPUs, summing to 5.5 min.", "r²SCAN relaxation (9 atoms, 396 k-points, spin-polarised, 6 steps): 2.1 min on 16 vCPUs (AMD EPYC).", "r²SCAN single point, 4 runs (9 atoms, light settings): from 13 s (396 k-points) to 34 s (396 k-points, spin-polarised) on 4 vCPUs (AMD EPYC), summing to 1.7 min.", "r²SCAN single point, 17 runs (spin-polarised): from 12 s (9 atoms, 396 k-points, light settings) to 47 s (18 atoms, 448 k-points) on 16 vCPUs (AMD EPYC), summing to 7.1 min.", "r²SCAN relaxation, 4 runs (spin-polarised, 6 steps): from 26 s (9 atoms, 396 k-points) to 46 s (18 atoms, 162 k-points) on 16 vCPUs (AMD EPYC), summing to 2.5 min.", "r²SCAN single point with band energies (18 atoms, 448 k-points, bands at 167 k-points, spin-polarised): 96 s on 16 vCPUs (AMD EPYC).", "r²SCAN single point with density of states (18 atoms, 72 k-points, 576-point k-mesh for the density of states, spin-polarised): 36 s on 16 vCPUs (AMD EPYC).", "r²SCAN+SOC single point with density of states (18 atoms, 72 k-points, 576-point k-mesh for the density of states): 91 s on 16 vCPUs (AMD EPYC).", "Together these used 4.6 vCPU-hours."]}}